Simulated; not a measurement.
{"formula": "Ca4Al6O13", "space_group": "I-43m", "property": "point defect", "of": {"defect": "Si on Al's site"}, "method": {"name": "DD-RSH-CAM supercell at one k-point, with the atoms held where r²SCAN left them after a search in PBEsol, and corrected for its size", "program": "VASP 6.6.1, with our DFT code for the band gap and the permittivities, and pydefect 0.10.1 for the correction", "known_error": "Seventeen donors' levels were 0.19 eV from measured ones on average, but the six deeper than 0.1 eV were 0.4 off and the worst 1.7."}, "notes": ["Charges from +1 to −1 were calculated, in a supercell of 92 atoms whose images lie 12.4 Å apart. There, at one mean-value k-point, away from Γ, VASP relaxed eight defect structures with PBEsol, and then, with r²SCAN, the best at each charge that the defect held. A relaxation stops, often at its first step in the second functional, once it is predicted to gain under 4 meV more in the first or 8 meV in the second, and that gain is counted. One that runs out of steps may have up to 50 meV left. The size correction (after Kumagai and Oba) uses a static permittivity of 6.4.", "Only the nearest neighbours are listed, so longer bonds may be left out.", "The remaining notes are on the crystal's structure and ground state.", "The gap in r²SCAN is typically 20 to 30% too narrow, by our tests."], "caution": "Some of these results are doubtful; see the notes after them.", "values": {"host_band_gap_eV": 7.98, "stable_charges": [1, 0], "transition_levels": [{"charges": "+1/0", "above_valence_band_eV": 7.82, "below_conduction_band_eV": 0.16, "kind": "shallow donor"}]}, "structure": {"cell": {"a": 8.795}, "sites": [["Ca", "8c", 0.1538, 0.1538, 0.1538], ["Al", "12d", 0.25, 0.5, 0], ["O", "2a", 0, 0, 0], ["O", "24g", 0.1397, 0.1397, 0.4101]], "relaxed_in": "r²SCAN", "starting_structure": "a calculated one from the Materials Project"}, "ground_state": {"method": "r²SCAN", "program": "our DFT code", "energy_above_hull_meV_per_atom": 38, "magnetic_order": "none"}, "notes_on_the_results": {"notes": ["VASP then ran DD-RSH-CAM on three of the defect's structures and on the perfect cell, with the atoms held. Those are the states that were stable in r²SCAN or might become so, and the hybrid hasn't tested any other charge. The valence-band top is the perfect cell's highest level, moved by r²SCAN's step from its k-point to the true top, and the gap of 8.0 eV is DD-RSH-CAM's by our DFT code. DD-RSH-CAM's share of exact exchange falls from 100% at short range to 38% at long range, which is the inverse of the crystal's electronic permittivity, and is half way between at 0.4 Å.", "As the Fermi level rises through the gap, the defect's charge goes from +1 to 0. (+1/0) is shallow: no deeper state of its electron was found, and a hydrogen-like model with a calculated band mass of 0.48 free-electron masses binds it by roughly 0.16 eV. No negative state was found to be stable in the gap (though the crossing (+1/−1) lies only 0.28 eV inside the conduction band).", "Counting from the valence-band top, the study from r²SCAN's energies, in HSE06's gap of 5.6 eV, has (+1/0) shallow, about 0.16 eV from the conduction-band bottom by a hydrogen-like model.", "At a charge of +1, it has 4 O at 1.63 Å, where Al had 4 O at 1.75 Å.", "In DD-RSH-CAM some of the charge is in a band at a charge of 0, so that state is left out.", "At a charge of −1 the extra electrons spread widely from each of the search's usual starting structures that settled in PBEsol, whose conduction band lies too low. So three distorted starting structures were relaxed again at a k-point where that band lies 0.53 eV higher. The lowest structure that kept those electrons localised was relaxed in r²SCAN at the usual k-point, and kept them there too.", "These further numbers aren't settled. A state at a charge of 0 isn't counted, since some of the charge is in a band. If it is counted, then by DD-RSH-CAM's own states, at +1, 0 and −1, (+1/0) lies 0.48 eV below the conduction-band bottom. The energy of so spread an electron depends on the cell. At its one k-point, the perfect crystal's lowest empty level lies 0.44 eV above the conduction-band bottom, and the electron gains up to 0.61 eV by exchange with itself.", "A shallow level's depth isn't the hybrid's own, since the model takes its mass and permittivity from the study in r²SCAN. In our tests on nine oxides of Zn, Cd or main-group metals, DD-RSH-CAM's gap was always wider than the measured one, by 0.7 eV on average. So this gap may be too wide, and levels may lie nearer one edge or both than is given.", "The remaining notes are on the crystal's structure and ground state.", "Learned potentials relaxed some other structures of this formula and put them higher, and DFT didn't calculate them, so one may still be lower."]}, "run_times": {"this_property": ["Our DFT code, r²SCAN DFPT permittivity and Born charges with their ground state (23 atoms, 3×3×3 k-mesh, further k-points of its own for the field's response): 14 s on 16 vCPUs (AMD EPYC).", "Our DFT code, RPA@r²SCAN dielectric matrix at one q-point with its ground state (23 atoms, 1 k-point, 1,419 empty bands, 150 eV screening cutoff): 22 s on 16 vCPUs (AMD EPYC).", "Our DFT code, DD-RSH-CAM single point (23 atoms, 3×3×3 k-mesh): 42 s on 16 vCPUs (AMD EPYC).", "Our DFT code, DD-RSH-CAM's screened stand-in single point with band energies (23 atoms, 3×3×3 k-mesh, bands at 1 k-point): 42 s on 16 vCPUs (AMD EPYC).", "Our DFT code, r²SCAN single point (23 atoms, 3×3×3 k-mesh): 8 s on 4 vCPUs (AMD EPYC).", "Our DFT code, HSE06 single point with band energies (23 atoms, 3×3×3 k-mesh, bands at 1 k-point): 30 s on 16 vCPUs (AMD EPYC).", "Our DFT code, r²SCAN single point with band energies (23 atoms, 4×4×4 k-mesh, bands at 4 k-points): 10 s on 4 vCPUs (AMD EPYC).", "Our DFT code, r²SCAN DFPT Γ-point phonons, permittivity and Born charges with their ground state (23 atoms, 3×3×3 k-mesh, further k-points of its own for the field's response): 35 s on 16 vCPUs (AMD EPYC).", "pydefect, finite-size charge corrections, 10 runs: 2 to 3 s each on 4 vCPUs, summing to 22 s.", "Its runs, timed or not, include those on the perfect crystal, and the semilocal search for the defect's structures."]}}